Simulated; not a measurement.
{"formula": "Ag2GeSeS2", "space_group": "Cmc2_1", "property": "second-order optical susceptibility", "method": {"name": "r²SCAN perturbation theory to third order, for the electrons at low frequency with the ions held", "program": "The DFT code, with our own scripts for the figures over directions", "known_error": "In our tests on CdTe, ZnGeP₂, GaAs and ZnO, whose gaps in r²SCAN are under 1.5 eV, the largest entries were 1.2, 1.2, 1.35 and 3.2 times those measured with infrared light (ZnO's by Zu et al., arXiv:2304.14532), and a smaller entry was far rougher."}, "notes": ["The response has local fields but no excitons, and keeps r²SCAN's own gap, which is about 0.8 eV on its k-mesh, though a mesh can miss the band edges.", "d is half of χ⁽²⁾, in Voigt's notation with x, y and z along a, b and c. Symmetry, and Kleinman's at low frequency, gives the entries that aren't listed, and all change sign in the inverted crystal.", "A powder's d is Kurtz and Perry's root mean square over orientations, which ignores phase matching. The largest d is a size, without its sign.", "The remaining notes are on the crystal's structure and ground state.", "r²SCAN puts Cu's and Ag's filled d levels too high, so such a compound's gap is typically 0.6 to 1.1 eV too narrow, and can close."], "values": {"powder_d_pm_per_V": 37.6, "largest_d_with_pump_and_harmonic_polarised_alike_pm_per_V": 63.0, "light_polarised_for_that_d": "along c", "d_pm_per_V": {"d33": 63.0, "d31": -38.3, "d32": -34.0}, "refractive_indices_for_light_polarised": {"along a": 2.681, "along b": 2.788, "along c": 2.949}, "miller_ratio_pm_per_V": 0.115}, "structure": {"cell": {"a": 11.938, "b": 7.113, "c": 6.653}, "sites": [["Ag", "8b", 0.1678, 0.1428, 0], ["Ge", "4a", 0, 0.3344, 0.4588], ["Se", "4a", 0, 0.347, 0.8302], ["S", "8b", 0.1554, 0.1912, 0.3758]], "relaxed_in": "r²SCAN", "starting_structure": "a calculated one, made by putting other elements into a structure from the Materials Project or the Crystallography Open Database and relaxing it with the learned potential PET-OMat"}, "ground_state": {"method": "r²SCAN", "program": "dft", "energy_above_hull_meV_per_atom": 9, "magnetic_order": "none"}, "notes_on_the_results": {"notes": ["Miller's ratio is the powder's d over the cube of the mean linear susceptibility. The run bounds its own numerical error at 0.11 pm/V in an entry of d."]}, "run_times": {"this_property": ["r²SCAN DFPT Raman tensors and χ⁽²⁾ with their ground state (12 atoms, 4×4×4 k-mesh, 288-point k-mesh for the density and further k-points of its own for the field's response): 12 min on 16 vCPUs (AMD EPYC)."]}}